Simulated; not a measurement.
{"formula": "PdTi2S4", "space_group": "C2/m", "property": "relaxed structure and formation energy", "method": {"name": "r²SCAN", "program": "dft", "known_error": "On compounds other than oxides and halides in our tests, it missed measured formation enthalpies by 0.06 eV per atom and volumes by 1.6% on average. Its competing phases and elements may have used any of our builds. Put on one zero, their energies agreed within 0.13 meV per atom in nine of ten, but about one magnetic run in fifty ended in another state."}, "notes": ["A learned potential took the relaxation's first steps, and DFT finished it. No distortion of lower symmetry was looked for, except any that an order of spins or orbitals brings, so the crystal may be unstable against one.", "The hull is built from a list of measured and predicted phases of these elements, in the same method. Most of those were relaxed by a learned potential and then loosely by DFT, which in a few left the potential's cell as it was.", "In our tests the cohesive energies of 22 transition metals missed by 0.4 eV per atom on average, and a compound carries its elements' errors in proportion.", "The states at the Fermi level are averaged over about 0.1 eV.", "A label such as S1 counts that element's sites, in the structure's order.", "Our list of phases has no other structure of this formula, so none was compared."], "structure": {"cell": {"a": 13.32, "b": 3.446, "c": 5.948, "beta": 116.48}, "sites": [["Pd", "2a", 0, 0, 0], ["Ti", "4i", 0.2553, 0, 0.2507], ["S", "4i", 0.1288, 0, 0.7968], ["S", "4i", 0.367, 0, 0.6999]], "relaxed_in": "r²SCAN", "before_relaxation": {"source": "a calculated one from the Alexandria database", "space_group": "C2/m", "cell": {"a": 13.402, "b": 3.445, "c": 5.937, "beta": 116.27}, "sites": [["Pd", "2a", 0, 0, 0], ["Ti", "4i", 0.2538, 0, 0.2479], ["S", "4i", 0.1287, 0, 0.7952], ["S", "4i", 0.3674, 0, 0.6992]]}}, "values": {"formation_energy_eV_per_atom": -1.309, "energy_above_hull_meV_per_atom": 7, "cohesive_energy_eV_per_atom": 4.92, "band_gap_eV": 0.0, "states_at_fermi_level_per_eV_per_atom": 0.23, "unenhanced_sommerfeld_coefficient_mJ_per_K2_per_mol_of_atoms": 0.54, "density_g_per_cm3": 4.49, "volume_Å3_per_atom": 17.45, "magnetic_order": "none", "dimensions_of_bonding": 3, "is_polar": false, "nearest_neighbours_Å": {"Ti–S": 2.41, "Pd–S": 2.5}, "neighbours": {"Pd": "6 S (2 at 2.50 and 4 at 2.54 Å) and 2 Ti at 3.04 Å [PdS₆ octahedron, angles 85 to 95°]", "Ti": "6 S (3 at 2.41, 1 at 2.46 and 2 at 2.48 Å) and 1 Pd at 3.04 Å [TiS₆ octahedron]", "S1": "3 Ti (2 at 2.41 and 1 at 2.46 Å) and 1 Pd at 2.50 Å", "S2": "3 Ti (1 at 2.41 and 2 at 2.48 Å) and 2 Pd at 2.54 Å"}, "shortest_distances_of_other_pairs_Å": {"Ti–Ti": 3.39, "Pd–Pd": 3.45}, "lowest_mixture_of_other_formulas": [{"formula": "PdTi3S6", "space_group": "R-3", "share_of_atoms": 0.941, "formation_energy_eV_per_atom": -1.379, "structure_is_by_analogy": true}, {"formula": "TiPd8", "space_group": "I4/mmm", "share_of_atoms": 0.031, "formation_energy_eV_per_atom": -0.357, "structure_is_by_analogy": true}, {"formula": "Pd3S", "space_group": "Cmcm", "share_of_atoms": 0.028, "formation_energy_eV_per_atom": -0.27, "structure_is_from": "the Materials Project"}], "energy_above_that_mixture_meV_per_atom": 7}, "notes_on_the_results": {"notes": ["Through its 6 S, Pd shares faces with 2 Ti, edges with 2 Pd, and corners with 12 Ti. Through its 6 S, Ti shares a face with 1 Pd, edges with 6 Ti, and corners with 6 Pd.", "The formation energy is relative to fcc Pd (ferromagnetic in r²SCAN, unlike the real metal; the moments lower that metal by about 10 meV per Pd atom), ω-Ti (lower in r²SCAN than its usual form) and orthorhombic S₈.", "The relaxed crystal is itself among the listed phases, one built by analogy with a form of NiTi₂S₄.", "No lower state came from starting with parallel or opposed spins.", "It has no gap, as the valence and conduction bands overlap, by at least 0.66 eV."]}, "run_times": {"relaxation_and_ground_state": ["The learned potential PET-MAD, first guess at the structure, which DFT may not use (7 atoms): 13 s on 4 vCPUs (AMD EPYC).", "r²SCAN single point, 7 runs (7 atoms): from 10 s (80 k-points, spin-polarised) to 17 s (240 k-points, spin-polarised, light settings) on 4 vCPUs (AMD EPYC), summing to 89 s.", "r²SCAN single point, 5 runs: from 8 s (14 atoms, 120 k-points, spin-polarised, light settings) to 19 s (14 atoms, 144 k-points, spin-polarised, light settings) on 16 vCPUs (AMD EPYC), summing to 59 s.", "r²SCAN relaxation (7 atoms, 384 k-points, 6 steps): 12 s on 16 vCPUs (AMD EPYC).", "r²SCAN single point with band energies, 2 runs (7 atoms, 384 k-points): 9 s (bands at 483 k-points) and 19 s (bands at 1,711 k-points) on 16 vCPUs (AMD EPYC).", "r²SCAN single point with band energies, 2 runs (7 atoms, 384 k-points): 9 s (bands at 15 k-points) and 12 s (bands at 13 k-points) on 4 vCPUs (AMD EPYC).", "Together these used 35 vCPU-minutes."]}}